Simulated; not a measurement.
{"formula": "NaTmGeO4", "space_group": "Pnma", "property": "Raman spectrum", "method": {"name": "harmonic modes at Γ, from force constants, Born charges and Raman tensors by perturbation theory in r²SCAN, with Placzek's formula for a powder's areas at 532 nm and 300 K, off resonance", "program": "Our DFT code, with our own scripts for the modes, their symmetries and their areas", "known_error": "In our tests on 40 insulators, half of 110 measured Raman lines were met within 1.4%, and nine in ten within 7%; the line of largest area was the one that is measured strongest in 8 of 10 crystals (whose spectra we took from memory), and no efficiency was set against a measured one."}, "notes": ["Strongest means of largest area. Widths aren't calculated, and a narrow line may stand taller.", "Only a few kinds of bond are examined in naming a mode's motion, so it may also stretch others.", "Our tests of these vibrations against measurement had no crystal with a partly filled 4f shell in the core.", "The remaining notes are on the crystal's structure and ground state.", "Tm is calculated as trivalent, with its 4f electrons held in the core, so their moment and levels are left out. Its PAW file is pslibrary's, regenerated with an added f projector that was set by agreement with VASP.", "Tm's empty 4f level may really lie below the conduction band, and narrow the gap.", "The gap in r²SCAN is usually too narrow, unless a real 4f level lies inside it."], "values": {"lines_allowed_by_symmetry": 36, "strongest_line_cm-1": 794, "strongest_line_percent_of_area": 32, "strongest_line_efficiency_1e-9_per_cm_per_sr": 78, "total_efficiency_1e-9_per_cm_per_sr": 250, "lines": [{"frequency_cm-1": 63, "symmetry": "B3g", "area_percent_of_strongest": 4, "kinetic_energy_and_motion": "Tm 76%"}, {"frequency_cm-1": 70, "symmetry": "Ag", "area_percent_of_strongest": 1, "kinetic_energy_and_motion": "Tm 72%"}, {"frequency_cm-1": 107, "symmetry": "B1g", "area_percent_of_strongest": "<1", "kinetic_energy_and_motion": "Tm 55%, Ge 34%"}, {"frequency_cm-1": 112, "symmetry": "Ag", "area_percent_of_strongest": 6, "kinetic_energy_and_motion": "Tm 71%, Ge 20%"}, {"frequency_cm-1": 112, "symmetry": "B2g", "area_percent_of_strongest": 2, "kinetic_energy_and_motion": "Tm 75%, Ge 16%"}, {"frequency_cm-1": 136, "symmetry": "B2g", "area_percent_of_strongest": "<1", "kinetic_energy_and_motion": "Tm 66%, O 20%"}, {"frequency_cm-1": 161, "symmetry": "B3g", "area_percent_of_strongest": "<1", "kinetic_energy_and_motion": "O 62%, Ge 32%"}, {"frequency_cm-1": 167, "symmetry": "B1g", "area_percent_of_strongest": "<1", "kinetic_energy_and_motion": "O 73%, Ge 20%; turns GeO₄ groups"}, {"frequency_cm-1": 176, "symmetry": "B1g", "area_percent_of_strongest": 2, "kinetic_energy_and_motion": "O 55%, Tm 31%"}, {"frequency_cm-1": 178, "symmetry": "Ag", "area_percent_of_strongest": 4, "kinetic_energy_and_motion": "Ge 38%, O 36%, Tm 26%; shifts GeO₄ groups"}, {"frequency_cm-1": 184, "symmetry": "B3g", "area_percent_of_strongest": 3, "kinetic_energy_and_motion": "O 62%, Ge 23%, Tm 15%"}, {"frequency_cm-1": 190, "symmetry": "B2g", "area_percent_of_strongest": "<1", "kinetic_energy_and_motion": "Ge 52%, O 28%, Tm 20%; shifts GeO₄ groups"}, {"frequency_cm-1": 215, "symmetry": "Ag", "area_percent_of_strongest": 10, "kinetic_energy_and_motion": "Ge 50%, Tm 25%, O 25%; shifts GeO₄ groups"}, {"frequency_cm-1": 228, "symmetry": "B2g", "area_percent_of_strongest": "<1", "kinetic_energy_and_motion": "Ge 53%, Tm 26%, O 22%; shifts GeO₄ groups"}, {"frequency_cm-1": 258, "symmetry": "B3g", "area_percent_of_strongest": 4, "kinetic_energy_and_motion": "O 100%; bends GeO₄ groups"}, {"frequency_cm-1": 289, "symmetry": "B1g", "area_percent_of_strongest": "<1", "kinetic_energy_and_motion": "O 98%; bends GeO₄ groups"}, {"frequency_cm-1": 296, "symmetry": "Ag", "area_percent_of_strongest": 1, "kinetic_energy_and_motion": "O 90%; turns GeO₄ groups"}, {"frequency_cm-1": 300, "symmetry": "B2g", "area_percent_of_strongest": "<1", "kinetic_energy_and_motion": "O 93%; turns GeO₄ groups"}, {"frequency_cm-1": 369, "symmetry": "B3g", "area_percent_of_strongest": 2, "kinetic_energy_and_motion": "O 93%; stretches Tm–O"}, {"frequency_cm-1": 374, "symmetry": "Ag", "area_percent_of_strongest": 6, "kinetic_energy_and_motion": "O 94%; bends GeO₄ groups"}, {"frequency_cm-1": 378, "symmetry": "B1g", "area_percent_of_strongest": 10, "kinetic_energy_and_motion": "O 82%; stretches Tm–O"}, {"frequency_cm-1": 386, "symmetry": "B2g", "area_percent_of_strongest": 26, "kinetic_energy_and_motion": "O 93%; bends GeO₄ groups"}, {"frequency_cm-1": 416, "symmetry": "B3g", "area_percent_of_strongest": 3, "kinetic_energy_and_motion": "O 88%; bends GeO₄ groups"}, {"frequency_cm-1": 417, "symmetry": "Ag", "area_percent_of_strongest": 20, "kinetic_energy_and_motion": "O 82%, Ge 17%; bends GeO₄ groups"}, {"frequency_cm-1": 433, "symmetry": "B1g", "area_percent_of_strongest": "<1", "kinetic_energy_and_motion": "O 97%; bends GeO₄ groups"}, {"frequency_cm-1": 451, "symmetry": "B2g", "area_percent_of_strongest": 4, "kinetic_energy_and_motion": "O 81%; bends GeO₄ groups"}, {"frequency_cm-1": 471, "symmetry": "Ag", "area_percent_of_strongest": 18, "kinetic_energy_and_motion": "O 84%, Ge 16%; bends GeO₄ groups"}, {"frequency_cm-1": 550, "symmetry": "B2g", "area_percent_of_strongest": 3, "kinetic_energy_and_motion": "O 87%; bends GeO₄ groups"}, {"frequency_cm-1": 651, "symmetry": "B3g", "area_percent_of_strongest": "<1", "kinetic_energy_and_motion": "O 86%; stretches Ge–O antisymmetrically"}, {"frequency_cm-1": 651, "symmetry": "B1g", "area_percent_of_strongest": 8, "kinetic_energy_and_motion": "O 84%, Ge 16%; stretches Ge–O antisymmetrically"}, {"frequency_cm-1": 711, "symmetry": "Ag", "area_percent_of_strongest": 39, "kinetic_energy_and_motion": "O 86%; stretches Ge–O antisymmetrically"}, {"frequency_cm-1": 716, "symmetry": "B2g", "area_percent_of_strongest": 3, "kinetic_energy_and_motion": "O 85%, Ge 15%; stretches Ge–O antisymmetrically"}, {"frequency_cm-1": 765, "symmetry": "Ag", "area_percent_of_strongest": 29, "kinetic_energy_and_motion": "O 85%, Ge 15%; stretches Ge–O antisymmetrically"}, {"frequency_cm-1": 785, "symmetry": "B2g", "area_percent_of_strongest": 1, "kinetic_energy_and_motion": "O 98%; stretches Ge–O"}, {"frequency_cm-1": 794, "symmetry": "Ag", "area_percent_of_strongest": 100, "kinetic_energy_and_motion": "O 96%; stretches Ge–O"}, {"frequency_cm-1": 807, "symmetry": "B2g", "area_percent_of_strongest": 4, "kinetic_energy_and_motion": "O 86%; stretches Ge–O antisymmetrically"}], "optical_modes_by_where_symmetry_allows_them": {"Raman": "11Ag + 7B1g + 11B2g + 7B3g", "infrared": "13B1u + 9B2u + 13B3u", "neither Raman nor infrared": "10Au"}, "mean_electronic_permittivity": 3.07}, "structure": {"cell": {"a": 11.272, "b": 6.344, "c": 5.231}, "sites": [["Na", "4a", 0, 0, 0], ["Tm", "4c", 0.2233, 0.25, 0.4951], ["Ge", "4c", 0.4022, 0.25, 0.0535], ["O", "4c", 0.0468, 0.25, 0.3279], ["O", "4c", 0.3888, 0.25, 0.7248], ["O", "8d", 0.1752, 0.5402, 0.7091]], "relaxed_in": "r²SCAN", "starting_structure": "a calculated one from the Materials Project"}, "ground_state": {"method": "r²SCAN", "program": "our DFT code", "energy_above_hull_meV_per_atom": 0, "magnetic_order_without_4f_moments": "none"}, "notes_on_the_results": {"notes": ["In the vibration at 794 cm⁻¹, with the largest move of an atom taken as 0.1 Å, the first-order changes of length include +0.02 to +0.11 Å for Ge–O (1.73 to 1.79 Å long, and changing most at 1.73), −0.07 to 0.00 Å for Tm–O (2.17 to 2.31 Å long, and changing most at 2.22) and −0.04 to 0.00 Å for Na–O (2.34 to 2.51 Å long, and changing most at 2.34).", "For the three strongest lines, the sites with at least 15% of the kinetic energy are: O2 (62%) and O1 (25%) in the Ag line at 794 cm⁻¹; O3 (69%) and O1 (16%) in the Ag line at 711 cm⁻¹; O1 (47%), O2 (25%) and Ge (15%) in the Ag line at 765 cm⁻¹. An element's sites are numbered in the structure's order.", "A separate calculation of its harmonic spectrum, by frozen waves, found no imaginary mode at its own wavevectors."]}, "run_times": {"this_property": ["Our DFT code, r²SCAN DFPT Γ-point phonons, permittivity and Born charges with their ground state (28 atoms, 24 k-points, 96-point k-mesh for the field's response in a reduced basis): 9.5 min on 16 vCPUs (AMD EPYC).", "Our DFT code, r²SCAN DFPT Raman tensors and χ⁽²⁾ with their ground state (28 atoms, 18 k-points, 144-point k-mesh for the field's response in a reduced basis): 25 min on 16 vCPUs (Intel Xeon).", "Together these used 9.3 vCPU-hours."]}}